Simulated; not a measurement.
{"formula": "SrNbTeO6", "space_group": "P-31c", "property": "optical response and colour of a metal", "method": {"name": "r²SCAN", "program": "dft", "known_error": "In our tests on 21 metals, its reflectance near 633 nm missed the measured one by 4 percentage points in the median, but by 19 to 28 in copper, TiN and AuAl₂, and in an earlier test by 38 in VN."}, "notes": ["The spectrum is that of independent particles, without local fields or spin–orbit coupling. The free electrons' damping isn't calculated, but taken as 0.1 eV. The transitions between bands are smeared by 0.1 eV, and their lifetimes, which would smooth peaks and dips, are left out.", "A reflectance is a flat surface's at normal incidence, and the colour is that of its mirror reflection in daylight. They and ε are means over polarisations. The film is free-standing and has that mean ε, and the sunlight is AM1.5G. The sphere is far smaller than the wavelength, and a value for a range is a mean over photon energy. The dip is the lowest clear local minimum from 390 to 750 nm, and its place is only rough.", "Correlation, which makes the electrons of a narrow d band heavier, is left out, so the real plasma energies are probably lower.", "The lowest plasmon is taken as the first energy at which ε₁ rises through zero with an ε₂ under 2, or under 5 if that zero is sharp. The strongest peak of energy loss can lie far higher."], "caution": "The crystal's structure or ground state is in some doubt; see the notes after the results.", "values": {"unscreened_plasma_energy_of_free_electrons_eV": 1.54, "least_unscreened_plasma_energy_over_polarisations_eV": 0.36, "polarisation_of_plasmon_and_onset": "across c", "lowest_plasmon_eV": 0.71, "interband_onset_eV": 1.46, "width_of_clear_window_above_plasmon_eV": 0.75, "reflectance_percent": {"450 nm": 7, "550 nm": 24, "633 nm": 33, "650 nm": 32}, "permittivity_at_633_nm": {"ε1": 0.61, "ε2": 5.9}, "dip_in_reflectance": {"wavelength_nm": 480, "reflectance_percent": 5}, "interband_ε2": {"0.5 eV": 0.0, "0.75 eV": 0.0, "1 eV": 0.0, "1.25 eV": 0.0, "1.5 eV": 1.6, "2 eV": 4.9, "3 eV": 0.03, "5 eV": 2.6}, "colour_CIELAB": {"L*": 56, "a*": 3, "b*": 42, "C*": 42}, "sunlight_absorbed_by_an_opaque_piece_percent": 79, "daylight_through_a_10_nm_film_percent": 79, "width_of_hyperbolic_range_eV": 0.35, "absorption_of_a_small_sphere_in_water_um2_per_um3": {"400 to 700 nm": 12, "700 to 1350 nm": 1.4}, "mean_interband_ε2_from_800_to_2500_nm": 0.19}, "structure": {"cell": {"a": 5.398, "c": 10.571}, "sites": [["Sr", "2b", 0, 0, 0], ["Nb", "2c", "1/3", "2/3", 0.25], ["Te", "2d", "2/3", "1/3", 0.25], ["O", "12i", 0.001, 0.3852, 0.1448]], "relaxed_in": "r²SCAN", "starting_structure": "a calculated one from the Alexandria database"}, "ground_state": {"method": "r²SCAN", "program": "dft", "energy_above_hull_meV_per_atom": 132, "magnetic_order": "none"}, "notes_on_the_results": {"notes": ["The free electrons' plasma energy is 1.54 eV (1.9 across c and 0.4 along c). The plasmon is given for light polarised across c, where the crystal conducts best. With the transitions between bands, the lowest plasmon lies at 0.71 eV, where that polarisation's ε₁ rises through zero and ε₂, with the free electrons' part, is 0.97. By axis, the lowest plasmons are: 0.71 eV across c and none under 8 eV (a zero at 0.15 eV is too damped) along c.", "Up to 8 eV, the mean ε₂ of the transitions between bands has local peaks of 8.2 at 1.8 eV and 3.6 at 5.6 eV. For light polarised across c, the ε₂ of the transitions between bands first reaches 1 at 1.46 eV. It stays under 1 from the plasmon up to 1.46 eV, which is a clear window of 0.75 eV.", "At 633 nm, by axis, ε is −1.2 + 8.8i across c and 4.2 + 0.06i along c. Depending on the polarisation, it reflects 43% across c and 12% along c, a contrast of 31 points.", "Between 0.5 and 5 eV, a small sphere of it in water absorbs with its most prominent peak at 2.20 eV, where its cross-section for each volume is 29 μm² per μm³ and ε is −0.99 + 3.5i for the polarisation that absorbs most. The sphere's plasmon needs ε₁ near −3.5 and a small ε₂.", "From 0.3 eV, the lowest energy that is looked at, to 0.65 eV the crystal is hyperbolic: ε₁ is negative for one polarisation and positive for another, and in both larger in size than ε₂. The loss matters least at 0.41 eV, where ε is −13 + 4.8i across c and 3.3 + 0.18i along c. Its upper end is set by the negative ε₁, and just beyond it ε is −1.0 + 1.2i across c.", "The remaining notes are on the crystal's structure and ground state.", "By the formula's charges, its Te has a partly filled s shell, so in the real crystal those ions may split into two valences and open a gap. In our tests BaBiO₃, SrBiO₃ and BiO₂ were metals with one Bi site, but had gaps in lower forms with two."]}, "run_times": {"this_property": ["r²SCAN single point with independent-particle optics (18 atoms, 256 k-points, 178 bands, k·p interpolation between the k-points): 94 s on 4 vCPUs (AMD EPYC)."]}}